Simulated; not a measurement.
{"formula": "Pb2ZrTiO6", "space_group": "R3m", "property": "a dopant's or impurity's charge states, levels and formation energy", "of": {"defect": "Hf on Pb's site", "site": ["Pb", "3a", 0, 0, 0]}, "series": ["Guests on Pb's site in Pb2ZrTiO6 (R3m)", "Hf on Pb's site in different crystals"], "results": {"r²SCAN": {"method": {"name": "r²SCAN supercell at one k-point, searched from several starting structures in PBEsol, corrected for its size, and set against HSE06's band edges, with the energies of the states that are stable or nearly so from a larger supercell of 130 atoms", "program": "VASP 6.6.1 for the supercells and the alignment of the band edges, and our DFT code for the host's permittivities, gap in HSE06 and competing phases, with our own scripts for the search, the relaxations and the size correction", "known_error": "As it's run here, against 33 measured levels of 4d and 5d metals on a site (21 in Si or Ge), this method was 0.18 eV off on average, or 14% of the gap (35% at worst), and mostly too high, where guessing mid-gap is 26% off. Any that it didn't find in the gap (5) count as at its edge. That passed our mark. The tests of the method as it's run here weren't blind: the calculation, and our rules for which values count, were refined after results on those cases had been seen, though nothing was fitted to them. Formation energies were checked only for 8 interstitial 3d metals in Si, and were 0.43 eV (16%) from measured ones on average, and mostly too low.", "formation_energies": "They are VASP's, all raised by 0.16 eV, which is our DFT code's difference from it on single points at a charge of +2, each with its own elements. That is because VASP's PAW files here are lighter."}, "values": {"host_band_gap_in_HSE06_eV": 3.88, "stable_charges": [2, 1, 0], "further_charges_may_be_stable": true, "transition_levels": [{"charges": "+2/+1", "rests_on": "the carrier's orbital in the distorted cell without it, which avoids self-interaction", "above_valence_band_eV": 3.17, "below_conduction_band_eV": 0.71, "kind": "electron localised at the defect"}, {"charges": "+1/0", "above_valence_band_eV": null, "below_conduction_band_eV": null}], "formation_energy_with_fermi_level_at_valence_band_top_eV": {"+2": -2.13, "+1": 1.04, "0": null}, "formation_energy_with_fermi_level_in_mid_gap_eV": 1.75, "growth_for_these_energies": {"favours_the_defect": "most", "chemical_potentials_from_elements_at_0_K_eV": {"Hf": -6.42, "Pb": 0.0}, "in_equilibrium_with": ["the phases into which the crystal would decompose, in its place", "elemental Pb", "solid PbO from the Materials Project", "solid HfO₂ from the Materials Project"]}, "unpaired_electrons": {"+2": 0, "+1": 1}, "capture_of_a_carrier": {"charge_before": 1, "captures": "hole", "zero_phonon_line_eV": 3.17, "relaxation_energy_eV": 0.83, "mean_phonon_energy_meV": 74, "huang_rhys_factor": 11.1, "classical_barrier_to_nonradiative_capture_eV": 1.66, "emission_peak_if_radiative_eV": 2.34, "emission_width_at_300_K_eV": 0.62}}, "bader_charges": {"method": "Bader's partition of r²SCAN's density in our DFT code, on VASP's structures and spins, in units of e. They are usually much smaller than formal charges.", "by_the_cell's_charge": {"+2": {"guest": 2.67, "atom_that_it_replaces": 1.39, "nearest_neighbours": [{"element": "O", "count": 6, "mean_charge": -1.32, "in_the_perfect_crystal": -1.3}]}}}, "second_code": {"method": "Our DFT code repeated the stable states in r²SCAN as single points on VASP's structures and spins, with its own PAW files and its own energies of the elements. It then searched each for a lower electronic state, with the spin free and the atoms held. The structures, the band edges, any change in a larger supercell and any hydrogen-like estimate are taken from the first calculation, so those aren't checked. For a localised carrier only the closed shell at its structure was repeated, since its energy is taken from that.", "levels_above_valence_band": {"(+2/+1)": {"VASP_eV": 3.17, "dft_eV": 3.19, "difference_as_percent_of_the_gap": 0.6}}, "formation_energy_from_the_elements_in_mid_gap": {"VASP_eV": -4.83, "dft_eV": -4.67, "difference_as_percent": 3.2}, "search_by_charge": {"+2": "It found no state more than 0.05 eV lower."}}}, "HSE06": {"method": {"name": "HSE06 supercell at one k-point, with the atoms relaxed from where r²SCAN left them after a search in PBEsol, and corrected for its size, with r²SCAN's changes of energy in a larger supercell of 130 atoms", "program": "Our DFT code, after the semilocal runs in VASP 6.6.1, with our own scripts for the search, the relaxations and the size correction", "known_error": "As it's run here, against 33 measured levels of 4d and 5d metals on a site (21 in Si or Ge), this method was 0.12 eV off on average, or 10% of the gap (32% at worst), and mostly too high, where guessing mid-gap is 26% off. Any that it didn't find in the gap (6) count as at its edge. That passed our mark. The tests of the method as it's run here weren't blind: the calculation, and our rules for which values count, were refined after results on those cases had been seen, though nothing was fitted to them."}, "values": {"host_band_gap_eV": 3.92, "stable_charges": [2, 1, 0], "further_charges_may_be_stable": true, "transition_levels": [{"charges": "+2/+1", "above_valence_band_eV": 3.07, "below_conduction_band_eV": 0.85}, {"charges": "+1/0", "above_valence_band_eV": null, "below_conduction_band_eV": null}], "capture_of_a_carrier": {"charge_before": 1, "captures": "hole", "zero_phonon_line_eV": 3.07, "relaxation_energy_eV": 0.98, "mean_phonon_energy_meV": 75, "huang_rhys_factor": 13.2, "classical_barrier_to_nonradiative_capture_eV": 1.1, "emission_peak_if_radiative_eV": 2.08, "emission_width_at_300_K_eV": 0.67}}}, "DD-RSH-CAM": {"method": {"name": "DD-RSH-CAM supercell at one k-point, with the atoms relaxed from where r²SCAN left them after a search in PBEsol, and corrected for its size, with r²SCAN's changes of energy in a larger supercell of 130 atoms", "program": "Our DFT code, after the semilocal runs in VASP 6.6.1, with our own scripts for the search, the relaxations and the size correction", "known_error": "As it's run here, against 31 measured levels of 4d and 5d metals on a site (21 in Si or Ge), this method was 0.17 eV off on average, or 13% of the gap (32% at worst), and mostly too high, where guessing mid-gap is 25% off. Any that it didn't find in the gap (6) count as at its edge. That passed our mark. It gave no value for 2 more. The tests of the method as it's run here weren't blind: the calculation, and our rules for which values count, were refined after results on those cases had been seen, though nothing was fitted to them."}, "values": {"host_band_gap_eV": 4.42, "stable_charges": [2, 1, 0], "further_charges_may_be_stable": true, "transition_levels": [{"charges": "+2/+1", "above_valence_band_eV": 3.09, "below_conduction_band_eV": 1.32}, {"charges": "+1/0", "above_valence_band_eV": null, "below_conduction_band_eV": null}], "capture_of_a_carrier": {"charge_before": 1, "captures": "hole", "zero_phonon_line_eV": 3.09, "relaxation_energy_eV": 1.19, "mean_phonon_energy_meV": 77, "huang_rhys_factor": 15.4, "classical_barrier_to_nonradiative_capture_eV": 0.77, "emission_peak_if_radiative_eV": 1.91, "emission_width_at_300_K_eV": 0.75}}}}, "agreement": "The functionals r²SCAN, HSE06 and DD-RSH-CAM agree that this defect can turn positive (a donor level), and that it is stable at a charge of +2, +1 and 0. A level counts here however deep it is, and needn't dope the crystal. Further charges may be stable in each. The one level that can be compared is (+2/+1): r²SCAN, HSE06 and DD-RSH-CAM put it 82%, 78% and 70% of the way up their gaps, and differ by 12% of the gap. Levels that aren't settled in r²SCAN, HSE06 and DD-RSH-CAM are left out of this comparison, and may differ more. These results aren't independent: the hybrids start from r²SCAN's structures and spins, or from each other's, and try no other charge, and r²SCAN takes HSE06's band edges.", "formation_energy_from_the_elements_in_mid_gap": {"about": "The guest comes from its element at 0 K, and any atom that it replaces returns to its own, so no compound limits their chemical potentials. The Fermi level is in the middle of HSE06's gap, and each method has its own lowest charge there. The elements have r²SCAN's structures and magnetic orders in each method, but for weak moments and moves worth under 0.05 eV, and any change that r²SCAN found in a larger supercell is added in each. Unless it's noted otherwise, the r²SCAN and rev-vdW-DF2 values are VASP's, shifted by our DFT code's difference from it on single points in r²SCAN. The HSE06 value comes from the same code and supercells as its levels, with no dispersion forces. The rev-vdW-DF2 value comes from single points in VASP on r²SCAN's structures and spins, at each charge within 0.5 eV of the lowest in r²SCAN. HSE06's and rev-vdW-DF2's formation energies haven't been checked against measurements. HSE06's value rests on elemental Hf, and a hybrid is poorly suited to a metal with partly filled d bands.", "r²SCAN": {"program": "VASP, shifted towards our DFT code", "charge": 2, "energy_eV": -4.67}, "HSE06": {"program": "our DFT code", "charge": 2, "energy_eV": -4.85, "by_charge_with_fermi_level_at_valence_band_top_eV": {"+2": -8.77, "+1": -5.7}}, "rev-vdW-DF2": {"program": "VASP, shifted towards our DFT code", "charge": 2, "energy_eV": -4.31}, "agreement": {"on_the_sign": "they agree", "spread_eV": 0.54, "spread_as_percent_of_the_mean_size": 12}}, "explaining_quantities": {"about": "These are for the first supercell, and the charges that came out stable, except those whose energy is only an estimate. Each functional relaxes from the last one's structure, and stops once it's predicted to gain under 8 meV more (16 in r²SCAN, after its first step), so distances may be a few hundredths of an Å off its own minimum, or still the last one's. One k-point can split bonds that should be equal, by as much as 6% for a soft centre in a narrow gap, and so a splitting of that size doesn't show a real distortion. A guest's move off its site may be false too. Orbitals are Kohn–Sham ones at the supercell's one k-point, which misses the band edges, and count from that functional's own valence-band top with no correction for the cell's charge, so they aren't transition levels. The nearest atoms needn't all be bonded.", "host_band_edges_on_r²SCAN's_structure_with_the_mean_potentials_aligned": {"r²SCAN": {"valence_band_top_eV": 0.0, "conduction_band_bottom_eV": 2.99}, "HSE06": {"valence_band_top_eV": -0.43, "conduction_band_bottom_eV": 3.45}}, "host_static_permittivity_in_r²SCAN_principal_values": [30.0, 177.4, 177.4], "r²SCAN": {"moments_and_shares": "within VASP's atomic spheres", "nearest_atoms_of_the_replaced_atom_Å": {"O": [2.47, 2.47, 2.47, 2.91, 2.91, 2.91, 2.92, 2.92, 2.93]}, "by_charge": {"+2": {"nearest_atoms_Å": {"O": [1.96, 2.13, 2.15, 2.15, 2.18, 2.23], "Ti": [3.03], "Zr": [3.08, 3.35]}, "guest_off_its_site_Å": 0.71, "largest_move_of_a_host_atom_Å": 0.63, "the_cell's_moment_μB": 0, "highest_filled_orbital": {"eV": -0.24, "percent_on_the_guest": 0}, "lowest_empty_orbital": {"eV": 2.98, "percent_on_the_guest": 1}}, "+1": {"nearest_atoms_Å": {"O": [1.99, 2.13, 2.15, 2.15, 2.16, 2.24], "Ti": [3.03, 3.33], "Zr": [3.07]}, "guest_off_its_site_Å": 0.72, "largest_move_of_a_host_atom_Å": 0.69, "percent_of_the_trapped_carrier_on_the_guest": 1}}}, "HSE06": {"moments_and_shares": "Hirshfeld's and Voronoi's, in our DFT code", "nearest_atoms_of_the_replaced_atom_Å": {"O": [2.42, 2.43, 2.43, 2.92, 2.92, 2.92, 2.93, 2.93, 2.93]}, "by_charge": {"+2": {"nearest_atoms_Å": {"O": [1.97, 2.12, 2.16, 2.18, 2.19, 2.27], "Ti": [3.07], "Zr": [3.09, 3.35]}, "guest_off_its_site_Å": 0.68, "largest_move_of_a_host_atom_Å": 0.6, "the_cell's_moment_μB": 0, "highest_filled_orbital": {"eV": -0.27, "percent_on_the_guest": 0}, "lowest_empty_orbital": {"eV": 3.96, "percent_on_the_guest": 1}}, "+1": {"nearest_atoms_Å": {"O": [1.97, 2.13, 2.14, 2.15, 2.16, 2.27], "Ti": [3.04], "Zr": [3.09, 3.35]}, "guest_off_its_site_Å": 0.7, "largest_move_of_a_host_atom_Å": 0.67, "the_cell's_moment_μB": 1, "moment_on_the_guest_μB": 0.01, "highest_filled_orbital": {"eV": 2.15, "percent_on_the_guest": 1}, "lowest_empty_orbital": {"eV": 4.01, "percent_on_the_guest": 1}}}}, "DD-RSH-CAM": {"moments_and_shares": "Hirshfeld's and Voronoi's, in our DFT code", "nearest_atoms_of_the_replaced_atom_Å": {"O": [2.4, 2.41, 2.41, 2.93, 2.93, 2.93, 2.94, 2.94, 2.94]}, "by_charge": {"+2": {"nearest_atoms_Å": {"O": [1.96, 2.1, 2.17, 2.18, 2.21, 2.3], "Ti": [3.05], "Zr": [3.1, 3.35]}, "guest_off_its_site_Å": 0.69, "largest_move_of_a_host_atom_Å": 0.57, "the_cell's_moment_μB": 0, "highest_filled_orbital": {"eV": -0.27, "percent_on_the_guest": 0}, "lowest_empty_orbital": {"eV": 4.62, "percent_on_the_guest": 3}}, "+1": {"nearest_atoms_Å": {"O": [1.98, 2.12, 2.15, 2.15, 2.17, 2.31], "Ti": [3.05, 3.35], "Zr": [3.1]}, "guest_off_its_site_Å": 0.68, "largest_move_of_a_host_atom_Å": 0.63, "the_cell's_moment_μB": 1, "moment_on_the_guest_μB": 0.01, "highest_filled_orbital": {"eV": 1.31, "percent_on_the_guest": 1}, "lowest_empty_orbital": {"eV": 4.67, "percent_on_the_guest": 2}}}}}, "structure": {"host": {"relaxed_in": "r²SCAN", "relaxed_by": "our DFT code", "cell": {"a": 5.734, "c": 14.243}, "sites": [["Pb", "3a", 0, 0, 0], ["Pb", "3a", 0, 0, 0.4975], ["Zr", "3a", 0, 0, 0.7297], ["Ti", "3a", 0, 0, 0.2297], ["O", "9b", 0.1667, 0.8333, 0.2936], ["O", "9b", 0.1768, 0.8232, 0.7988]], "starting_structure": "a calculated one from the Materials Project"}, "defect_in_r²SCAN": {"supercell_vectors_Å": [[5.734, -6.621, -4.748], [-2.867, 8.276, -4.748], [5.734, 6.621, 4.748]], "the_16_nearest_atoms_from_the_guest_by_charge_Å": {"+2": [["O", 0.98, 0.62, 1.58], ["O", -0.62, -1.41, 1.47], ["O", -1.6, 0.9, 1.12], ["O", 0.46, -1.92, -0.86], ["O", 2.02, 0.09, -0.8], ["O", 0.4, 2.07, -0.73], ["Ti", -0.61, 0.0, 2.97], ["Zr", 2.47, 1.74, 0.58], ["Zr", -0.63, -3.25, 0.53], ["Ti", 2.3, -1.6, -1.86], ["O", 0.93, -0.74, -3.26], ["O", -2.25, -2.6, -0.82], ["Pb", 2.4, -1.79, 1.96], ["O", -3.55, 0.06, -0.91], ["O", -2.29, 2.76, -0.97], ["O", -0.72, 1.82, -3.21]], "+1": [["O", 0.98, 0.62, 1.61], ["O", 0.4, -1.92, -0.85], ["O", -0.61, -1.42, 1.48], ["O", -1.61, 0.88, 1.13], ["O", 2.02, 0.12, -0.75], ["O", 0.39, 2.08, -0.73], ["Ti", -0.6, -0.01, 2.97], ["Zr", 2.47, 1.73, 0.58], ["Ti", 2.27, -1.63, -1.82], ["Zr", -0.63, -3.26, 0.53], ["O", 0.94, -0.75, -3.25], ["O", -2.27, -2.63, -0.81], ["Pb", 2.42, -1.8, 1.94], ["O", -3.53, 0.02, -0.94], ["O", -2.28, 2.72, -1.01], ["O", -0.73, 1.79, -3.23]]}}}, "notes": {"on all the methods": ["Charges from +2 to 0 were calculated, in a supercell of 60 atoms whose images lie 10.0 Å apart. There, at one mean-value k-point, away from Γ, VASP relaxed 33 defect structures with PBEsol, and then, with r²SCAN, the best at each charge that the defect held. A relaxation stops, often at its first step in the second functional, once it is predicted to gain under 4 meV more in the first or 8 meV in the second (16 after its first step), and that gain is counted. One that runs out of steps may have up to 50 meV left. The size correction (after Kumagai and Oba) uses a static permittivity of 30 to 177 by axis. Of the structures in PBEsol, 12 began from random distortions on the reported site, at a charge of +2, and one of these came to no usable end. Where PBEsol left other forms near the best there, the lowest few were relaxed in r²SCAN too. That stage found no clearly lower state that is counted. Since the first supercell's size can decide between close structures, one more of them, at a charge of +2, was relaxed in r²SCAN in a larger one too. No clearly lower state came of that. Each of two sites of Pb had its own search through the charges. The numbers here are for the site Pb1, on which the defect costs least in PBEsol at a charge of +2.", "The levels on the other site are only for information, and are from r²SCAN's energies in the first supercell, counted from HSE06's valence-band top. On Pb2 it costs 0.08 eV more in mid-gap, and has (+2/+1) at 3.18 eV; (+1/0) not settled. So a lower state on another site may have been missed.", "Only the nearest neighbours are listed, so longer bonds may be left out.", "An element's sites are numbered in the order in which the structure lists them.", "Every value leaves out spin–orbit coupling, which in r²SCAN narrows the host's gap by 0.03 eV (1%). It is strong in the 5d shell of Hf, so any level or spin that involves that shell is less sure.", "The host was relaxed with its symmetry kept. On a coarser k-mesh that both codes took, VASP's gap with the supercell's PAW files differs from our DFT code's in HSE06 by −0.056 eV (−1.4%), and in DD-RSH-CAM by +0.013 eV (+0.3%). The conduction-band bottom is set by our DFT code's gap, so depths below it from VASP's cells would change by as much against VASP's own.", "DD-RSH-CAM's share of exact exchange comes from the electronic permittivity in r²SCAN, and wasn't made self-consistent. Fitted to the screening in the random-phase approximation on r²SCAN's bands, its inverse range is 1.40 Å⁻¹.", "The search can still miss a lower structure. In 91 settled defects of a random sample, twelve further random starting structures at each charge that they held lowered the least energy at some Fermi level by over 0.1 eV in 11, in r²SCAN's first supercell. The median of those falls was 0.4 eV (17% of the gap), and the largest 1.9 eV. Counting unstable charges too, 27 of 424 states fell by over 0.1 eV. This record's values include no such further random structures.", "To scale any error here, 0.1 eV is 2.6% of this crystal's gap in HSE06. The tests and other runs of ours that the methods' notes cite mostly used earlier builds of the programs."], "on r²SCAN": ["Aligned by the mean electrostatic potential, HSE06's valence-band top lies 0.43 eV below r²SCAN's, and its conduction-band bottom 0.46 eV above r²SCAN's, whose gap is 2.99 eV with the supercell's settings. Unless it is said below, a deep level stays put while those edges move, so its depth changes by that edge's shift.", "With r²SCAN, VASP also relaxed the states that are stable or nearly so in a larger supercell, of 130 atoms whose images lie 12.8 Å apart, and corrected them likewise. That changed their energies by −0.02 eV at +2 and −0.04 eV at +1 with the electron trapped. The results include those changes, while the structures and the relaxation that follows a capture are the first cell's. Any other charge takes the change of the nearest one that was repeated without a trapped carrier. Counting from the valence-band top, the first cell alone gave (+2/+1) at 3.19 eV; (+1/0) not settled.", "At the level (+2/+1) the electron is localised on a single Ti (one with 6 O neighbours). Its energy is taken from the orbital that it fills, in the distorted cell with that orbital empty, since r²SCAN would spread it out, and moves with the conduction-band bottom from r²SCAN to HSE06. The level (+1/0) isn't given: a further electron may well be held like the one before it, but this method can't show how deeply. It isn't known whether the defect can turn negative.", "At a charge of +2, it has 6 O at 1.96 to 2.23 Å, where Pb had 9 O at 2.44 to 2.92 Å (of which 3 O are now 3.53 to 3.71 Å away), and lies 0.7 Å off the site. At a charge of +1 the defect has the localised electron. 85% of its orbital is on one Ti. The Ti's 6 bonds to O, of 1.85 to 2.14 Å, lengthen by between 0.00 and 0.15 Å.", "These energies put the crystal 31 meV per atom above its competing phases of other formulas, so it is taken as level with them, which narrows the chemical potentials' range or fixes them.", "At a charge of +1 the defect can capture a hole from the valence-band top, which frees 3.17 eV. The atoms then move, by 3.3 amu^½ Å in mass-weighted distance, and give 0.83 eV to phonons, so the emission peaks at 2.34 eV. Of that relaxation, 0.34 eV is the correction for the cell's size, mostly for the ions' polarisation beyond it. The motion and its forces are only those within the cell. By the forces that set off that motion, the phonons' mean energy is 74 meV, and so the Huang–Rhys factor is 11. That makes the band 0.58 eV wide at half its height in the cold, and 0.62 eV at 300 K. The two states' parabolas cross 1.7 eV up, which is the classical barrier to capture without light. Any error in HSE06's gap passes into these energies. Stiff modes rule the phonons' mean energy, so the Huang–Rhys factor is a lower bound. This isn't the light of a transition within Hf's own d or f shells, which wasn't calculated. In our tests of an earlier version of this method in GaN, emission peaks were 0.15 to 0.9 eV too low, or 4 to 26% of its gap.", "At a charge of 0 at least one starting structure didn't settle, or moved atoms too far out for this cell, and is left out. Where Hf has a partly filled d or f shell, its levels are less sure, since r²SCAN misplaces such a shell.", "By this method an electron also traps itself in the perfect crystal, by 0.39 eV, so no more than the rest of its depth binds it to the defect.", "These numbers aren't settled, and are only for information. With the Fermi level at the valence-band top, the formation energy came out at 4.92 eV or less at a charge of 0. A bound isn't a run's energy, but that of the next charge with a weakly bound carrier added.", "O₂ is taken as no richer than at 1000 K and 1 bar, and all else is at 0 K. With the Fermi level less than 1.06 eV above the valence-band top its energy is below zero, so it would form until it had pushed the Fermi level back.", "In such a compound of Pb and Ti, HSE06's gap may be too wide as well as too narrow, and the levels' depths err with it. The edges' error also passes into the formation energies of charged states, and of those with a shallow or localised carrier.", "The chemical potentials rest on energies at 0 K in r²SCAN, by our DFT code, of the elements, the host and any competing phases, each relaxed within its symmetry and searched for lower magnetic states in small cells. Those phases were picked from lists of known and predicted crystals by earlier calculations and learned potentials' estimates, so one may have been missed. Unmeasured cells that seem to be only the host with a little of the guest weren't counted."], "on HSE06": ["Our DFT code then relaxed the perfect cell and two of the defect's structures in HSE06, on the same lattice. The perfect cell's atoms moved by up to 0.04 Å, which gained 0.07 eV, and the defect's structures were given the same moves beforehand. The valence-band top and the gap of 3.92 eV are HSE06's by our DFT code for the crystal's own cell, whose atoms were relaxed likewise, but on a k-mesh and with its symmetry kept. That widened the gap by 0.04 eV.", "At each structure's end our DFT code searched for a lower electronic state, with the net spin free. The atoms were held in that search, so it can miss a state that is lower only once they have moved. For the states that count it found none more than 0.03 eV lower.", "With r²SCAN, VASP also relaxed the states that are stable or nearly so in a larger supercell, of 130 atoms whose images lie 12.8 Å apart, and corrected them likewise. That changed their energies by −0.02 eV at +2 and −0.04 eV at +1. HSE06 wasn't run in that cell, and its energies at those charges are given the same changes. Any other charge takes the change of the nearest one that was repeated without a trapped carrier. Where its own electron is spread and not trapped, that state takes the change of the one without it.", "As the Fermi level rises through the gap, the defect's charge goes from +2 to +1, then 0. (+2/+1) lies 3.07 eV above the valence-band top and 0.85 eV below the conduction-band bottom. (+1/0) isn't settled: at a charge of 0, a further electron may well be held like the one before it, but this method can't show by how much. It isn't known whether the defect can turn negative.", "Counting from the valence-band top, the study from r²SCAN's energies, in HSE06's gap of 3.88 eV on r²SCAN's structure, has (+2/+1) at 3.17 eV; (+1/0) not settled. That study's energy at a charge of +1 isn't plain r²SCAN's, whose self-interaction tends to spread a carrier. The trapped electron's energy is taken from its orbital, as calculated in the same structure without that carrier.", "At a charge of +2, it has 6 O at 1.97 to 2.27 Å, where Pb had 3 O at 2.40 Å, and lies 0.7 Å off the site. At a charge of +1, with one unpaired electron and 83% of the atoms' spin on one Ti, it has 6 O at 1.97 to 2.27 Å, where Pb had 3 O at 2.40 Å, and lies 0.7 Å off the site.", "The defect's own relaxation in HSE06 gained 0.12 eV at +2 and 0.09 eV at +1. With self-interaction taken out, the study in r²SCAN traps an electron 0.71 eV from the conduction-band bottom, at a charge of +1. Methods can differ by half an eV or more on such a carrier, even on one structure.", "At a charge of +1 the defect can capture a hole from the valence-band top, which frees 3.07 eV. The atoms then move, by 3.4 amu^½ Å in mass-weighted distance, and give 0.98 eV to phonons, so the emission peaks at 2.08 eV. Of that relaxation, 0.32 eV is the correction for the cell's size, mostly for the ions' polarisation beyond it. The motion and its forces are only those within the cell. By the forces that set off that motion, the phonons' mean energy is 75 meV, and so the Huang–Rhys factor is 13. That makes the band 0.64 eV wide at half its height in the cold, and 0.67 eV at 300 K. The two states' parabolas cross 1.1 eV up, which is the classical barrier to capture without light. Any error in HSE06's gap passes into these energies. Stiff modes rule the phonons' mean energy, so the Huang–Rhys factor is a lower bound. This isn't the light of a transition within Hf's own d or f shells, which wasn't calculated. This hybrid's light, as it's calculated here, wasn't checked against measurement.", "At a charge of 0 at least one starting structure didn't settle, or moved atoms too far out for this cell, and is left out. Where Hf has a partly filled d or f shell, its levels are less sure, since its starting structures and spins come from semilocal functionals, and a hybrid too can misplace such a shell.", "In such a compound of Pb and Ti, HSE06's gap may be too wide as well as too narrow, and the levels' depths err with it."], "on DD-RSH-CAM": ["Our DFT code then relaxed the perfect cell and two of the defect's structures in DD-RSH-CAM, on the same lattice. The perfect cell's atoms moved by up to 0.06 Å, which gained 0.17 eV, and the defect's structures were given the same moves beforehand. The valence-band top and the gap of 4.42 eV are DD-RSH-CAM's by our DFT code for the crystal's own cell, whose atoms were relaxed likewise, but on a k-mesh and with its symmetry kept. That widened the gap by 0.05 eV. DD-RSH-CAM's share of exact exchange falls from 100% at short range to 16% at long range, which is the inverse of the crystal's electronic permittivity, and is half way between at 0.3 Å. Where a band edge is made of d levels whose shell isn't full, DD-RSH-CAM's gap can be far too wide: by 1 to 3 eV in the monoxides from MnO to NiO (Liu et al., 2020, J. Phys.: Condens. Matter 32, 015502). In our tests it is 0.7 eV too wide in TiO₂, whose shell is empty, and in LiCoO₂, whose cobalt has no moment, it is 6.5 eV where HSE06 gives 4.2.", "At each structure's end our DFT code searched for a lower electronic state, with the net spin free. The atoms were held in that search, so it can miss a state that is lower only once they have moved. For the states that count it found none more than 0.03 eV lower.", "With r²SCAN, VASP also relaxed the states that are stable or nearly so in a larger supercell, of 130 atoms whose images lie 12.8 Å apart, and corrected them likewise. That changed their energies by −0.02 eV at +2 and −0.04 eV at +1. DD-RSH-CAM wasn't run in that cell, and its energies at those charges are given the same changes. Any other charge takes the change of the nearest one that was repeated without a trapped carrier. Where its own electron is spread and not trapped, that state takes the change of the one without it.", "As the Fermi level rises through the gap, the defect's charge goes from +2 to +1, then 0. (+2/+1) lies 3.09 eV above the valence-band top and 1.32 eV below the conduction-band bottom. (+1/0) isn't settled: at a charge of 0, a further electron may well be held like the one before it, but this method can't show by how much. It isn't known whether the defect can turn negative.", "Counting from the valence-band top, the study from r²SCAN's energies, in HSE06's gap of 3.9 eV, has (+2/+1) at 3.17 eV; (+1/0) not settled. That puts (+2/+1) 0.71 eV below HSE06's conduction-band bottom. That study's energy at a charge of +1 isn't plain r²SCAN's, whose self-interaction tends to spread a carrier. The trapped electron's energy is taken from its orbital, as calculated in the same structure without that carrier.", "At a charge of +2, it has 6 O at 1.96 to 2.30 Å, where Pb had 3 O at 2.38 Å, and lies 0.7 Å off the site. At a charge of +1, with one unpaired electron and 85% of the atoms' spin on one Ti, it has 6 O at 1.98 to 2.31 Å, where Pb had 3 O at 2.38 Å, and lies 0.7 Å off the site.", "The defect's own relaxation in DD-RSH-CAM gained 0.27 eV at +2 and 0.24 eV at +1. With self-interaction taken out, the study in r²SCAN traps an electron 0.71 eV from the conduction-band bottom, at a charge of +1. Methods can differ by half an eV or more on such a carrier, even on one structure.", "At a charge of +1 the defect can capture a hole from the valence-band top, which frees 3.09 eV. The atoms then move, by 3.6 amu^½ Å in mass-weighted distance, and give 1.19 eV to phonons, so the emission peaks at 1.91 eV. Of that relaxation, 0.33 eV is the correction for the cell's size, mostly for the ions' polarisation beyond it. The motion and its forces are only those within the cell. By the forces that set off that motion, the phonons' mean energy is 77 meV, and so the Huang–Rhys factor is 15. That makes the band 0.71 eV wide at half its height in the cold, and 0.75 eV at 300 K. The two states' parabolas cross 0.77 eV up, which is the classical barrier to capture without light. Any error in DD-RSH-CAM's gap passes into these energies. Stiff modes rule the phonons' mean energy, so the Huang–Rhys factor is a lower bound. This isn't the light of a transition within Hf's own d or f shells, which wasn't calculated. This hybrid's light, as it's calculated here, wasn't checked against measurement.", "At a charge of 0 at least one starting structure didn't settle, or moved atoms too far out for this cell, and is left out. Where Hf has a partly filled d or f shell, its levels are less sure, since its starting structures and spins come from semilocal functionals, and a hybrid too can misplace such a shell."]}, "run_times": ["HSE06 single point, with a search for lower states, in our DFT code, 2 runs (60 atoms): 204 to 232 s each on 8 vCPUs (AMD EPYC).", "HSE06 relaxation, with a search for lower states, in our DFT code, 3 runs (60 atoms): 218 to 1,342 s each on 8 vCPUs (AMD EPYC, Intel Xeon).", "HSE06 band edges of the host in our DFT code (10 atoms): 26 s on 16 vCPUs (AMD EPYC).", "HSE06 relaxation of the host's own cell in our DFT code (10 atoms): 149 s on 8 vCPUs (Intel Xeon).", "HSE06 band edges of the host in our DFT code (10 atoms): 80 s on 8 vCPUs (Intel Xeon).", "DD-RSH-CAM single point, with a search for lower states, in our DFT code, 2 runs (60 atoms): 230 to 562 s each on 8 vCPUs (AMD EPYC, Intel Xeon).", "DD-RSH-CAM relaxation, with a search for lower states, in our DFT code, 4 runs (60 atoms): 348 to 2,271 s each on 8 vCPUs (AMD EPYC, Intel Xeon).", "DD-RSH-CAM band edges of the host in our DFT code (10 atoms): 46 s on 16 vCPUs (AMD EPYC).", "DD-RSH-CAM relaxation of the host's own cell in our DFT code (10 atoms): 126 s on 8 vCPUs (AMD EPYC).", "DD-RSH-CAM band edges of the host in our DFT code (10 atoms): 94 s on 8 vCPUs (AMD EPYC).", "HSE06 single point of a reference in our DFT code, 2 runs (1 to 2 atoms): 18 to 61 s each on 8 vCPUs (AMD EPYC).", "r²SCAN single point, with a search for lower states, in our DFT code, 3 runs (60 atoms): 42 to 119 s each on 8 vCPUs (AMD EPYC, Intel Xeon).", "r²SCAN single point of a reference in our DFT code, 2 runs (1 to 2 atoms): 4 to 7 s each on 8 vCPUs (AMD EPYC)."]}